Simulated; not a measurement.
{"subject": "Segregation of P in place of Si to the coincidence interface of B20 CoSi(001) with Ta-terminated WC-type TaN(0001)", "series": ["Guests in place of Si at the coincidence interface of B20 CoSi(001) with Ta-terminated WC-type TaN(0001), in which the guest changes", "P in place of Si at the interfaces of CoSi (B20), in which the other material or the faces that meet changes"], "method": "Plane-wave PAW r²SCAN, at a cutoff of 510 eV, with no spin–orbit coupling, zero-point energy or entropy. The periodic cell has 307 sites and one guest for every 1.54 nm² of the interface, 8.8 Å from its images. Its size is fixed, and its second interface, whose atoms are held, is 11.5 Å away across the CoSi. The learned potential PET-MAD proposed forms at the interface from 97 starts. r²SCAN relaxed 8 of those forms, mostly the likeliest to be lowest. The perfect crystal, in a cell of 128 sites, was searched likewise. Throughout, the perfect crystal included, the guest replaces one Si atom. It may prefer another sort of site, which isn't compared here. A guest beside a vacancy wasn't tried, and a large one may lie lower there. Nor was it tried on the sites of the TaN or inside that, where it may lie lower. Relaxations ran to 0.015 eV/Å, looser than the program's default, on 3 k-points with a Gaussian smearing of 0.25 eV. Each energy is a single point on 18 k-points, at a smearing of 0.15 eV, with a search for lower electronic states, extrapolated to no smearing. In those the program solves a few k-points and interpolates to the rest, which isn't its default, and the search's trials take a coarser mesh. The other cells' meshes are about as dense. The other methods are such single points on r²SCAN's lowest structures, scaled to their own volume of CoSi: PBEsol (480 eV, lengths × 1.0007) and RPBE (480 eV, lengths × 1.0174). Neighbours are an element's atoms up to 1.25 times as far as its nearest. A segregation energy is a form's energy less that of the guest's lowest form in the perfect crystal, so a negative one means that the interface binds it. Whether the guest would dissolve or precipitate isn't tested.", "known_errors": "In our tests on 6 cases at interfaces, twice the area moved the lowest segregation energy by 0.04 eV on average (8% of the mean size, and at most 0.11 eV), and the change in the work of separation by 0.07 eV on average (8% of the mean size, and at most 0.18 eV). Harder searches on other potentials found a form over 0.05 eV lower, in the bulk or at the interface, in none of 20 random cases, and on the faces in 4 of 20. None of those tests had a compound wire or SiO2. ", "lab_check": "Too few measurements could be compared to pass or fail our segregation energies at interfaces. Against the only one, a loosely measured enthalpy at Al's interface with Al₂O₃, r²SCAN bound the guest too weakly, by 57% of the measured size.", "clean_interface": {"method": "r²SCAN", "surface_cells_of_wire_and_partner": [8, 21], "angle_between_their_shortest_lattice_vectors_deg": 0.0, "wire_strain_percent": 0, "partner_principal_strains_percent": [-0.5, -1.5], "wire_thickness_A": 11.5, "partner_thickness_A": 10.9, "wire_atoms_in_a_full_layer": 32, "wire_atoms_added_at_the_interface": 0, "wires_outer_layers": [{"atoms": 32, "spacing_from_the_partners_first_layer_A": 2.45}], "pairs_across_the_interface": {"Co-N": {"shortest_A": 3.55}, "Co-Ta": {"shortest_A": 2.39, "within_3.55_A": {"pairs_per_nm2": 27.3, "mean_A": 2.94}}, "Si-N": {"shortest_A": 3.57}, "Si-Ta": {"shortest_A": 2.43, "within_3.37_A": {"pairs_per_nm2": 27.3, "mean_A": 2.88}}}, "work_of_separation_J_m2": 4.14, "work_of_parting_one_layer_within_the_wire_J_m2": 3.03, "doubts": ["Some of these results are doubtful; see the notes after them."], "found_by": "learned potentials' searches over translations and the number of the wire's formula units, with the lowest forms relaxed in r²SCAN. The orientation and termination were chosen, and the interface was kept sharp.", "notes_on_the_results": {"doubts": ["It has an electronic state 0.25 eV a cell below the one in which it was relaxed."]}}, "doubts": ["Some of these results are doubtful; see the notes after them."], "in_the_perfect_crystal": [{"form": "in place of Si", "r²SCAN": {"site_without_the_guest": {"neighbours": "7 Co at a mean 2.35 Å and 6 Si at a mean 2.71 Å", "Voronoi_volume_A3": 10.6}, "guest_to_neighbours_A": {"Co": [2.25, 2.26, 2.26, 2.26, 2.37, 2.37, 2.37], "Si": [2.75, 2.75, 2.75, 2.75, 2.75, 2.75]}, "guest_Voronoi_volume_A3": 10.3, "largest_move_of_the_host_A": 0.06, "guest_Bader_charge_e": -0.39}}], "at_the_interface": [{"form": "in place of Si, 1.3 Å from the plane", "such_places_per_nm2": 0.65, "r²SCAN": {"site_without_the_guest": {"neighbours": "5 Co at a mean 2.30 Å, 3 Si at a mean 2.54 Å and 1 Ta at a mean 2.43 Å", "Voronoi_volume_A3": 11.6}, "guest_to_neighbours_A": {"Co": [2.16, 2.18, 2.2, 2.21, 2.55], "Ta": [2.37], "Si": [2.46, 2.55, 2.69]}, "guest_Voronoi_volume_A3": 11.2, "largest_move_of_the_host_A": 0.13, "guest_Bader_charge_e": -0.59, "segregation_energy_eV": -0.96}}, {"form": "in place of Si, 1.2 Å from the plane", "such_places_per_nm2": 0.65, "r²SCAN": {"site_without_the_guest": {"neighbours": "5 Co at a mean 2.30 Å, 3 Si at a mean 2.55 Å and 2 Ta at a mean 2.62 Å", "Voronoi_volume_A3": 11.2}, "guest_to_neighbours_A": {"Co": [2.21, 2.25, 2.25, 2.27, 2.3], "Si": [2.54, 2.6, 2.67], "Ta": [2.54, 2.62]}, "guest_Voronoi_volume_A3": 10.9, "largest_move_of_the_host_A": 0.08, "guest_Bader_charge_e": -0.8, "segregation_energy_eV": -0.56}}, {"form": "in place of Si, 1.1 Å from the plane", "such_places_per_nm2": 0.65, "r²SCAN": {"site_without_the_guest": {"neighbours": "5 Co at a mean 2.32 Å, 2 Ta at a mean 2.70 Å and 3 Si at a mean 2.62 Å", "Voronoi_volume_A3": 12.0}, "guest_to_neighbours_A": {"Co": [2.21, 2.23, 2.25, 2.34, 2.36], "Ta": [2.44, 2.92], "Si": [2.58, 2.68, 2.74]}, "guest_Voronoi_volume_A3": 11.7, "largest_move_of_the_host_A": 0.09, "guest_Bader_charge_e": -0.66, "segregation_energy_eV": -0.51}}, {"form": "in place of Si, 1.1 Å from the plane", "such_places_per_nm2": 0.65, "r²SCAN": {"site_without_the_guest": {"neighbours": "5 Co at a mean 2.36 Å, 3 Ta at a mean 2.79 Å and 3 Si at a mean 2.63 Å", "Voronoi_volume_A3": 12.0}, "guest_to_neighbours_A": {"Co": [2.28, 2.28, 2.29, 2.29, 2.51], "Ta": [2.43, 2.75], "Si": [2.54, 2.65, 2.83]}, "guest_Voronoi_volume_A3": 11.7, "largest_move_of_the_host_A": 0.08, "guest_Bader_charge_e": -0.76, "segregation_energy_eV": -0.47}}, {"form": "in place of Si, 1.0 Å from the plane", "such_places_per_nm2": 0.65, "r²SCAN": {"site_without_the_guest": {"neighbours": "5 Co at a mean 2.37 Å, 3 Ta at a mean 2.69 Å and 3 Si at a mean 2.69 Å", "Voronoi_volume_A3": 11.9}, "guest_to_neighbours_A": {"Co": [2.2, 2.22, 2.3, 2.34, 2.65], "Ta": [2.54, 2.59, 2.77], "Si": [2.68, 2.78, 2.86]}, "guest_Voronoi_volume_A3": 11.6, "largest_move_of_the_host_A": 0.07, "guest_Bader_charge_e": -0.8, "segregation_energy_eV": -0.41}}, {"form": "in place of Si, 1.0 Å from the plane", "such_places_per_nm2": 0.65, "r²SCAN": {"site_without_the_guest": {"neighbours": "5 Co at a mean 2.35 Å, 3 Si at a mean 2.66 Å and 3 Ta at a mean 2.68 Å", "Voronoi_volume_A3": 11.7}, "guest_to_neighbours_A": {"Co": [2.2, 2.27, 2.33, 2.37, 2.4], "Ta": [2.58, 2.66, 2.71], "Si": [2.66, 2.69, 2.83]}, "guest_Voronoi_volume_A3": 11.4, "largest_move_of_the_host_A": 0.07, "guest_Bader_charge_e": -0.81, "segregation_energy_eV": -0.4}}, {"form": "in place of Si, 1.4 Å from the plane (the roomiest site)", "such_places_per_nm2": 0.65, "r²SCAN": {"site_without_the_guest": {"neighbours": "5 Co at a mean 2.39 Å, 4 Si at a mean 2.78 Å and 3 Ta at a mean 2.98 Å", "Voronoi_volume_A3": 12.7}, "guest_to_neighbours_A": {"Co": [2.27, 2.29, 2.34, 2.39], "Si": [2.51, 2.58], "Ta": [2.56, 2.68, 3.09]}, "guest_Voronoi_volume_A3": 12.7, "largest_move_of_the_host_A": 0.08, "guest_Bader_charge_e": -0.72, "segregation_energy_eV": -0.3}}, {"form": "in place of Si, 3.4 Å from the plane (the tightest site)", "such_places_per_nm2": 0.65, "r²SCAN": {"site_without_the_guest": {"neighbours": "7 Co at a mean 2.33 Å and 6 Si at a mean 2.75 Å", "Voronoi_volume_A3": 10.4}, "guest_to_neighbours_A": {"Co": [2.16, 2.19, 2.19, 2.21, 2.39, 2.42, 2.47], "Si": [2.65, 2.7, 2.72, 2.79, 2.8, 3.11]}, "guest_Voronoi_volume_A3": 10.2, "largest_move_of_the_host_A": 0.11, "guest_Bader_charge_e": -0.35, "segregation_energy_eV": -0.24}}], "lowest_form": {"segregation_energy_eV": {"r²SCAN": -0.96, "PBEsol": -0.86, "RPBE": -0.85}, "agreement": "The methods agree on the sign. In r²SCAN, PBEsol and RPBE the interface binds the guest. They span 0.11 eV, or 11% of the largest."}, "structure": {"about": "The lowest form at the interface, relaxed in r²SCAN, in Å, from the guest outwards. The interface is normal to z.", "cell": [[8.764, 0.0, 0.0], [-4.382, 17.529, 0.0], [-0.312, -1.051, 22.454]], "atoms": "P 0.00 0.00 0.00; Co 2.00 0.00 -0.83; Co -1.00 1.93 0.14; Co -1.00 -1.95 0.20; Co -0.22 -0.91 -2.01; Ta -0.47 -0.04 2.33; Si 1.10 2.10 -0.67; Si 1.10 -2.21 -0.63; Co -2.48 0.01 -0.61; Si -1.15 1.26 -2.08; Ta 2.45 -0.03 2.19; Co 1.05 1.24 -2.94; Ta 1.01 2.50 2.22; Ta 1.00 -2.60 2.24; Si 1.94 -0.91 -2.88; Co 3.11 -2.06 0.20; Si -1.14 -3.04 -1.90; Co 3.11 2.12 0.16; Si -2.47 -0.90 -2.77; Si -3.31 -2.09 0.02; Si -3.30 2.10 -0.02; Co -0.25 3.38 -1.97; Ta -1.92 2.51 2.34; N 1.01 0.79 3.73; Ta -1.92 -2.66 2.35; Ta -3.34 -0.12 2.31; Si 4.06 0.05 0.10; Si -0.19 4.07 0.20; Si 3.33 1.29 -2.07; Si -0.18 -4.15 0.25; N -0.46 -1.76 3.77; Si -0.27 -0.07 -4.23; N -1.92 0.82 3.79; Co 1.05 -3.14 -2.79; Co -3.33 1.23 -2.92; Co 4.20 -0.97 -1.94; Co 1.98 4.31 -0.64; Co -1.14 -2.22 -4.09; Co 1.98 -4.33 -0.58; N 2.46 -1.73 3.75; Co -1.15 2.17 -4.19; Si 1.94 3.46 -2.80; Si 3.32 -3.07 -1.93; Co -2.43 -4.26 -0.37; Co -2.43 4.27 -0.50; Si -2.47 3.44 -2.74; N -0.45 3.30 3.81; Ta -0.45 -0.06 5.21; Ta 3.95 -2.59 2.41; Co -3.32 -3.14 -2.79; N -3.36 -1.74 3.82; Co 2.00 -0.04 -5.08; N 3.93 0.76 3.75; Si 1.11 -2.28 -4.95; Co -0.22 -5.28 -1.77; Si 1.12 2.11 -5.05; N 2.48 3.29 3.80; Co -2.40 -0.03 -5.08; Ta -0.43 5.06 2.48; Co 3.27 -2.24 -4.10; Co 3.26 2.17 -4.18; Ta -0.49 -5.12 2.52; Ta 2.47 -0.06 5.18; N 1.00 -4.24 3.85; Ta 1.01 2.45 5.20; Si 4.07 -4.25 0.29; Ta -4.79 2.48 2.38; Ta 1.01 -2.56 5.22; Si 4.13 -0.09 -4.22; Co -4.57 3.37 -1.88; Si -0.26 4.30 -4.17; Si -1.11 5.59 -1.88; Ta 2.44 4.97 2.34; Si -0.28 -4.46 -4.02; N -3.37 3.33 3.81; Ta 2.47 -5.04 2.36; Ta -1.91 2.46 5.23; N -1.92 -4.28 3.90; Ta -1.91 -2.57 5.26; Ta -3.37 -0.06 5.22; Si 1.93 -5.29 -2.63; Co 1.04 5.58 -2.76; Si -4.70 4.21 0.24; Si -2.45 -5.27 -2.55; Si -3.28 -2.28 -4.95; Si -3.26 2.12 -5.04; Co -0.18 -0.98 -6.32; Co -1.10 6.31 0.38; Si 1.09 6.39 -0.26; Ta -3.34 5.06 2.30; Co -1.06 -6.45 0.41; Si 1.10 -6.55 -0.31; Si -1.07 1.29 -6.46; N 1.01 0.77 6.65; Co 2.00 -4.42 -4.88; N -0.46 -1.73 6.68; Co 1.99 4.35 -5.02; N 3.93 -4.27 3.85; N -1.91 0.77 6.66; Co -2.40 -4.42 -4.88; Co 4.20 -5.33 -1.74; Ta 3.93 -2.57 5.26; Co -3.33 5.58 -2.74; N 1.03 5.81 3.87; Co -2.40 4.37 -5.03; Si -1.09 -3.12 -6.28; Co -0.19 3.45 -6.34; N -1.92 5.84 3.86; Ta -0.45 4.96 5.29; Si -3.28 6.49 -0.17; Co 3.21 -6.53 0.39; Si 4.13 -4.49 -4.02; N 2.46 -1.72 6.67; Si 3.32 1.29 -6.44; Ta -0.45 -5.08 5.33; Co 1.08 1.21 -7.27; N -0.45 3.28 6.69; Si 1.97 -0.96 -7.19; Ta -4.83 2.45 5.23; Si -4.62 4.30 -4.14; Ta 2.48 4.95 5.27; Si -2.45 -0.92 -7.19; Co 4.19 -0.98 -6.34; N -3.38 -1.73 6.69; Ta 2.47 -5.07 5.29; Co -1.14 6.52 -4.00; Si -1.11 -7.46 -1.76; Co -1.14 -6.61 -3.90; N 3.92 0.78 6.66; Si 3.33 -3.14 -6.34; Ta 5.41 -5.15 2.36; N -0.45 -6.78 3.90; N 2.47 3.28 6.69; Co 1.11 -3.18 -7.10; Ta 1.02 7.46 2.34; Co -0.22 7.73 -1.75; Ta 1.02 -7.55 2.33; Ta -3.37 4.96 5.26; N 1.01 -4.23 6.73; Co 1.04 -7.54 -2.62; Si -5.45 5.63 -1.88; Co -0.19 -5.36 -6.09; Co -3.32 1.24 -7.30; Ta -0.46 -0.06 8.12; N 2.46 -6.72 3.86; Ta -1.90 7.57 2.40; Si 1.11 6.47 -4.87; N -3.38 3.28 6.69; N -1.92 -4.24 6.75; Ta -1.93 -7.64 2.42; Si 1.94 3.51 -7.20; Si 1.12 -6.67 -4.76; Co 3.26 -6.63 -3.92; Si 3.30 -7.49 -1.78; Si -2.41 3.53 -7.21; Si 1.93 7.82 -2.57; N -4.83 5.78 3.85; Ta 2.46 -0.05 8.11; Co -5.49 6.45 0.38; Ta 1.01 2.44 8.11; Co -4.56 3.45 -6.34; Co -3.34 -3.20 -7.19; Si 5.46 -6.61 -0.07; Ta 1.00 -2.56 8.12; Si -2.45 7.82 -2.59; Si -0.29 8.60 0.33; Si -1.08 5.70 -6.38; Ta -1.92 2.43 8.12; Si -3.25 6.49 -4.86; Si -0.27 -8.74 0.33; Ta -1.92 -2.57 8.16; Ta -3.38 -0.06 8.10; Co -1.10 -2.25 -8.43; Si -0.22 -0.15 -8.79; N 3.93 -4.23 6.73; Ta 3.96 -7.54 2.50; N 1.02 5.78 6.74; Co -1.07 2.24 -8.61; Co 1.94 8.75 -0.40; Si 1.98 -5.33 -6.98; N -1.91 5.78 6.73; Si -2.50 -5.29 -6.95; Co -2.42 8.76 -0.43; Ta 5.39 -5.07 5.31; Co 4.18 -5.38 -6.11; N -0.45 8.29 3.90; Co -4.58 7.77 -1.72; Ta 1.01 7.46 5.32; Co 1.03 5.65 -7.21; Ta -4.84 7.48 2.53; Ta 1.01 -7.57 5.32; Ta -1.91 7.47 5.31; Ta 3.92 -2.55 8.16; Co -5.52 6.53 -3.99; Co 3.29 -2.27 -8.55; Co 3.28 2.24 -8.57; Ta -1.91 -7.58 5.35; N 5.41 -6.76 3.92; Si -0.24 -4.49 -8.39; Si -0.26 8.65 -3.97; Ta -0.45 4.94 8.17; N -0.45 -6.74 6.79; Co 1.97 -0.20 -9.42; N 1.01 0.76 9.55; Si 1.07 -2.48 -9.26; Si 1.16 2.10 -9.34; Co 5.43 -7.55 -2.63; Ta -0.46 -5.07 8.23; Co -2.41 -0.07 -9.41; N -0.48 -1.72 9.55; Si -1.09 -7.49 -6.10; Co -3.30 5.70 -7.17; N -1.93 0.75 9.52; Si 4.15 -0.04 -8.83; Ta -4.84 2.44 8.14; N -3.37 8.32 3.90; N 2.47 -6.73 6.77; Si 5.48 -6.68 -4.77; Ta 2.47 4.94 8.18; Co -0.21 7.80 -6.13; Ta 2.47 -5.05 8.19; Si -0.22 4.41 -8.92; N 2.47 -1.69 9.57; Ta 3.93 -7.57 5.34; Si -5.45 5.68 -6.29; N -0.47 3.25 9.54; Si -3.21 -2.33 -9.29; Ta -3.38 4.94 8.15; N -4.84 5.78 6.74; Si -3.24 2.28 -9.33; Co 1.98 8.70 -4.83; Co -2.39 8.71 -4.83; Co 1.08 -7.51 -6.94; Si 3.31 -7.50 -6.21; N -3.38 -1.74 9.58; N 3.92 0.79 9.54; Ta -4.83 7.46 5.35; N 2.47 3.28 9.60; Co 1.88 -4.61 -9.18; Co -2.27 -4.46 -9.20; Co -1.19 -6.57 -8.14; N 1.00 -4.22 9.61; Co 2.04 4.49 -9.37; Si -4.64 8.66 -3.96; N -3.38 3.22 9.58; N -1.93 -4.23 9.62; N -0.45 8.29 6.77; Si 1.91 7.88 -7.00; Co -2.47 4.57 -9.39; Si -4.62 4.45 -8.64; Si -2.38 7.91 -7.05; Si 4.16 -4.47 -9.01; Co -4.57 7.81 -6.13; Co -1.09 6.70 -8.60; N 5.40 -6.74 6.79; Ta 5.39 -5.07 8.20; Ta -0.47 -0.07 11.10; N -6.28 8.28 3.93; Ta 1.01 7.45 8.21; Co 3.33 -6.57 -8.39; Si 0.84 -6.58 -8.99; N 3.92 -4.18 9.61; Ta 1.01 -7.57 8.23; N -3.37 8.29 6.78; Ta -1.91 7.45 8.20; N 1.01 5.74 9.62; Ta 0.98 -2.47 10.94; Ta 0.98 2.46 10.96; Ta 2.46 0.03 11.04; N -1.91 5.74 9.56; Ta -1.91 -7.58 8.27; Ta -3.37 -0.05 10.92; Ta -1.90 2.36 11.05; Si 1.18 6.74 -9.25; Ta -1.88 -2.56 11.09; Co 5.41 -7.56 -7.04; N -0.45 -6.73 9.71; Ta 3.93 -7.57 8.23; Si -3.37 6.82 -9.21; N 2.48 -6.70 9.64; Co -5.50 6.65 -8.34; Ta 3.90 -2.47 11.13; Ta -4.83 7.45 8.25; Ta -0.47 4.86 11.11; N -4.83 5.77 9.63; Ta -0.45 -5.05 11.21; Ta -4.85 2.45 11.13; Ta 2.46 -5.00 11.09; Ta 2.47 4.97 11.11; N -6.29 8.29 6.79; Ta -3.33 4.88 10.95; Si 5.56 -6.56 -9.10; Si -0.22 8.87 -9.01; N -0.47 8.28 9.63; Si -4.61 8.77 -8.32; Co 2.15 8.89 -9.16; N 5.38 -6.75 9.70; Ta -1.57 -6.52 -11.19; Co -2.51 8.99 -9.19; N -3.37 8.25 9.68; Ta 5.36 -5.04 11.04; Ta 0.99 7.41 11.07; Ta 1.04 -7.56 11.07; Ta -1.90 7.35 11.10; Ta 3.89 -7.63 11.14; N -6.29 8.28 9.71; Ta -4.50 8.45 -11.22"}, "notes_on_the_results": {"doubts": ["r²SCAN gives CoSi moments here that are probably that functional's error, and which have moved its values at such interfaces by up to about 30%. So the other methods are the better guide.", "In r²SCAN, at the interface, the cell without the guest is magnetic, which may be an artefact."]}, "run_times": ["relaxations with the learned potential PET-MAD, which propose the guest's sites, 2 runs (128 to 307 atoms): 56 to 1,272 s each on 16 vCPUs (AMD EPYC, Intel Xeon).", "r²SCAN relaxation, 2 runs (128 atoms): 131 to 203 s each on 8 vCPUs (AMD EPYC, Intel Xeon).", "r²SCAN single point, with a search for lower electronic states, in the DFT code, 2 runs (128 to 307 atoms): 32 to 782 s each on one H200.", "r²SCAN single point, with a search for lower electronic states, in the DFT code (128 atoms): 461 s on 16 vCPUs (AMD EPYC).", "PBEsol stresses of the perfect crystal, for its lattice, in the DFT code (8 atoms): 11 s on 16 vCPUs (AMD EPYC).", "PBEsol single point, with a search for lower electronic states, in the DFT code (128 atoms): 257 s on 16 vCPUs (AMD EPYC).", "PBEsol single point, with a search for lower electronic states, in the DFT code, 2 runs (128 to 307 atoms): 21 to 47 s each on one H200.", "RPBE stresses of the perfect crystal, for its lattice, in the DFT code (8 atoms): 11 s on 16 vCPUs (AMD EPYC).", "RPBE single point, with a search for lower electronic states, in the DFT code (128 atoms): 269 s on 16 vCPUs (Intel Xeon).", "RPBE single point, with a search for lower electronic states, in the DFT code, 2 runs (128 to 307 atoms): 24 to 54 s each on one H100.", "r²SCAN relaxation (307 atoms): 26 s on one H200.", "r²SCAN relaxation, 9 runs (307 atoms): 729 to 2,819 s each on 16 vCPUs (AMD EPYC, Intel Xeon, Intel Xeon 6975P-C).", "r²SCAN single point, with a search for lower electronic states, in the DFT code, 8 runs (307 atoms): 144 to 199 s each on one H100.", "PBEsol single point, with a search for lower electronic states, in the DFT code (307 atoms): 40 s on one H100.", "RPBE single point, with a search for lower electronic states, in the DFT code (307 atoms): 68 s on one H200."]}